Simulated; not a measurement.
{"material": "amorphous Ge₃₂As₂₈Se₄₀", "nominal_atomic_percent": {"As": 28.0, "Ge": 32.0, "Se": 40.0}, "how_its_cells_were_made": "A learned potential (a NEP) cooled 6 melts of about 100 atoms (starting temperature 1200 K) at 0.7 K/ps, under 0.3 GPa, and another, PET-MAD, annealed them. VASP, in r²SCAN+rVV10 without spin, then relaxed each glass's atoms and volume at 0 K. The melts were cooled under a load, which was chosen to bring six trial glasses near their measured densities. So fast a quench leaves more disorder than a real glass has, and the composition may really crystallise or unmix.", "cell": "Number 4 of 6. One cell's values scatter about the glass's.", "atoms_in_the_cell": {"As": 28, "Ge": 32, "Se": 40}, "structure": {"method": "A learned potential's quench, last relaxed in r²SCAN+rVV10 by our DFT code.", "cubic_cell_side_angstrom": 13.999, "positions_angstrom": {"As": [[10.08, 9.7, 2.91], [3.41, 5.42, 1.19], [5.86, 3.58, 3.24], [5.36, 12.61, 7.87], [4.3, 1.3, 1.07], [4.4, 4.74, 11.41], [12.44, 12.34, 9.76], [11.21, 5.8, 1.2], [10.05, 7.5, 11.4], [8.92, 8.91, 0.82], [0.4, 13.86, 9.81], [6.66, 12.34, 2.35], [7.78, 13.26, 7.98], [13.28, 1.46, 8.27], [11.34, 13.9, 8.06], [5.61, 4.7, 7.75], [11.93, 13.37, 11.93], [3.72, 0.58, 3.35], [12.08, 4.69, 9.09], [5.11, 3.78, 0.91], [5.11, 11.41, 9.99], [5.96, 13.07, 11.62], [2.86, 4.7, 4.52], [10.15, 1.63, 9.34], [11.03, 3.82, 7.05], [2.78, 11.74, 2.44], [5.58, 13.3, 4.37], [12.27, 2.5, 10.28]], "Ge": [[8.54, 10.97, 7.56], [1.17, 7.77, 2.44], [11.26, 11.44, 13.3], [5.07, 0.93, 8.62], [10.92, 7.84, 13.73], [7.53, 0.8, 4.4], [7.77, 7.44, 9.68], [8.05, 12.62, 10.37], [2.65, 11.37, 9.93], [4.74, 7.14, 11.15], [2.55, 4.91, 13.03], [12.99, 4.0, 5.71], [10.24, 5.12, 10.71], [4.92, 10.69, 1.88], [3.65, 4.14, 9.18], [1.36, 4.21, 6.49], [3.92, 2.49, 4.9], [8.17, 11.08, 3.88], [6.92, 4.94, 12.48], [2.73, 10.13, 13.1], [3.16, 8.56, 3.98], [1.92, 1.8, 0.8], [0.08, 1.98, 4.52], [10.35, 3.74, 12.77], [9.7, 0.01, 1.79], [4.65, 5.75, 5.75], [2.55, 8.2, 11.58], [9.75, 0.21, 11.27], [12.94, 0.09, 2.12], [12.21, 7.51, 4.59], [5.6, 2.48, 6.78], [10.87, 8.37, 7.92]], "Se": [[6.54, 7.38, 12.68], [0.97, 6.56, 12.24], [5.38, 7.74, 8.96], [8.93, 10.92, 13.52], [8.97, 5.06, 0.29], [13.43, 9.21, 3.53], [8.97, 7.08, 7.5], [0.59, 13.85, 0.46], [12.81, 7.48, 6.88], [1.46, 2.81, 12.71], [7.88, 2.38, 6.1], [11.36, 1.79, 2.24], [2.74, 10.86, 4.61], [7.11, 10.09, 5.81], [12.62, 9.5, 13.36], [12.47, 4.38, 13.74], [1.83, 12.08, 12.05], [9.85, 7.62, 4.06], [1.69, 12.62, 8.17], [6.35, 1.26, 10.61], [13.1, 5.47, 3.74], [0.85, 3.09, 2.5], [9.11, 1.66, 13.08], [11.84, 8.4, 10.12], [7.94, 4.75, 10.1], [1.52, 5.1, 8.68], [1.45, 10.06, 1.16], [6.52, 5.71, 4.15], [13.73, 13.63, 4.3], [5.3, 8.58, 2.82], [9.4, 13.21, 4.44], [5.05, 10.46, 13.51], [1.82, 1.77, 6.26], [3.01, 1.83, 9.35], [10.8, 10.57, 6.91], [3.8, 7.91, 6.21], [8.48, 10.24, 9.86], [1.8, 9.17, 9.55], [7.71, 2.21, 2.45], [11.55, 12.17, 1.67]]}}, "density": {"method": "The volume that VASP's r²SCAN+rVV10 gave after the learned potential's quench.", "known_error": "It was about 4% under the measured density in 32 chalcogenide glasses and films.", "g_per_cm3": 4.59}, "thermal_conductivity": {"method": "Calculated by the harmonic theory of Allen and Feldman, in r²SCAN+rVV10 without spin, by our plane-wave PAW DFT code. That relaxed the cell's atoms again at its volume, to 0.003 eV/Å, and found its force constants by perturbation theory, at 300 eV and Γ. They were interpolated to 4×4×4 wavevectors, with the long-ranged forces of the Born charges. A mode's diffusivity sums its couplings to the others by the heat flux, and we gave that sum's delta function a Gaussian's standard deviation of 0.44 meV, which is four spacings of the lower half of the modes. The modes have Bose–Einstein statistics, and the structure is frozen at every temperature. Anharmonicity, the long free paths of sound waves, any electrons' heat and a film's interfaces are left out.", "known_error": "It usually reads low, and it failed its check on changes. For about 35 chalcogenide glasses and films at room temperature, it gave a median of about 0.75 of the measured value, and 0.6 to 1.15 for eight in ten. Most bulk selenides read about 0.7, as did Ge₂Sb₂Te₅, the best-measured film, while one laboratory's films and two Te-rich glasses mostly read high. It followed the changes among bulk Ge–Ga–Se glasses, but among like tellurides it did worse than assuming none. Other temperatures are unchecked, and many such glasses soften or crystallise below 600 K.", "at_300_k_w_per_m_k": 0.181, "along_x_y_and_z_at_300_k_w_per_m_k": [0.159, 0.201, 0.182], "by_temperature_w_per_m_k": {"100 K": 0.159, "150 K": 0.171, "200 K": 0.176, "250 K": 0.179, "300 K": 0.181, "400 K": 0.182, "500 K": 0.183, "600 K": 0.184}}, "dielectric_response": {"method": "Perturbation theory in r²SCAN+rVV10 by our DFT code, on one shifted k-point, with the ions' part from the harmonic modes at Γ. One soft mode can dominate that part in a cell.", "known_error": "These weren't checked against measurements, and defect levels in a quenched cell's gap can inflate them. In 99 chalcogenide cells the electronic constant was a median 6% above that of a method in VASP, and the static one 9%. In this cell, the program warned that the k-points may be too few for this response.", "electronic_dielectric_constant": 10.3, "static_dielectric_constant": 14.5, "mean_born_charges_e": {"As": -0.03, "Ge": 2.03, "Se": -1.6}}, "run_times": ["r²SCAN+rVV10 relaxation, perturbation theory with a field and Allen–Feldman sums in our DFT code (100 atoms): 980 s on 16 vCPUs (AMD EPYC)."]}